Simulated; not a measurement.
{"material": "Al0.67Sc0.33N with Ga on 25% of the cation sites, stress-free", "series": ["Wurtzites with 12 Ga on cation sites, in a cell of 48 formula units, stress-free: the host changes", "Al0.67Sc0.33N with n Ga on cation sites, in a cell of 48 formula units, stress-free: the number n changes"], "method": "Plane-wave PAW DFT in our DFT code, with static nuclei, in a neutral periodic cell of 48 formula units, Al20Sc16Ga12N48. Structures were searched with the learned potential PET-MAD, which also proposed the steps, and relaxed on r²SCAN+rVV10's forces at the k-point (¼, ¼, ¼). Values in r²SCAN, PBEsol and LDA are each relaxed again in that functional, on its own lattice, and HSE06's are single points on the r²SCAN+rVV10 structures. Energies, gaps and charges are taken on four k-points that include Γ, after a search for lower electronic states, which also tries spin in the main method, and in the others if the gap is narrow. A gap is between the last filled and the first empty level there, a defect's included. The smooth cutoff is centred at 570 eV, or 510 eV in HSE06. The cell's size and c/a are free, and it keeps its hexagonal or cubic shape. The cations are in one fixed quasi-random arrangement. VASP 6.6.1 repeated the r²SCAN+rVV10 points at (¼, ¼, ¼) and 600 eV. Coordinations are Hoppe's effective ones, with their weighted bond lengths. The layered structure is the wurtzite's own cell, relaxed with each column's mean buckling held at zero, so it needn't be a minimum. Rock salt and zinc blende have a quasi-random arrangement of their own. Two cells' levels are lined up by the mean electrostatic potential at their N atoms. There is no vibrational, surface or interface energy.", "known_errors": ["The checks against measurements give mean differences, for r²SCAN+rVV10 unless another method is named. Our marks were set beforehand. A value's is in brackets, and changes between compositions or stresses have to be within 50% of their size, with 80% going the right way.", "The lattice constant a, against AlScN and GaScN films: 0.8% off on 13 values (mark 1%); the changes are 31% off; 9 of 9 go the right way. This met our marks.", "The ratio c/a, against AlScN, AlBN, GaScN and ZnMgO films: 0.9% off on 20 values (mark 1.5%); the changes are 33% off; 12 of 12 go the right way. This met our marks.", "The HSE06 gap, against AlScN, AlBN, AlYN and ZnMgO films: 12% off on 13 values (mark 10%); the changes are 39% off; 7 of 8 go the right way. This missed our marks.", "The dopant's share past which rock salt is lower than wurtzite, against where it first appears in films: 33% off on 4 values (mark 25%). This missed our marks. It's 49% against 35 to 40% in AlScN, 37% against 58% in ZnMgO, and 19% against 30% in AlCrN.", "Other dopants weren't checked, nor the effects of vacancies or strain.", "VASP's r²SCAN+rVV10 differs by 1% on 7 energies (of 339 meV per formula unit on average).", "In undoped crystals, on 33 energies (of 350 meV per formula unit on average), the differences from the RPA are 3% for r²SCAN+rVV10, 5% for r²SCAN, 9% for PBEsol, 6% for LDA and 4% for HSE06.", "A doped cell's stress-free phases are searched twice, the second time harder. So a lower form may remain.", "Another quasi-random arrangement of the dopants changed 36 energies between phases by 5% on average, and 27 meV per formula unit at most."], "energy_over_the_wurtzite_phase_meV_per_formula_unit": {"layered hexagonal (held flat)": {"r²SCAN+rVV10": 136.2, "r²SCAN": 147.6, "PBEsol": 105.8, "LDA": 99.5, "HSE06": 138.6, "r²SCAN+rVV10 in VASP": 136.5, "methods_agree_on_the_sign": "yes"}, "rock salt": {"r²SCAN+rVV10": 208.7, "r²SCAN": 258.3, "PBEsol": 151.2, "LDA": 133.2, "HSE06": 235.5, "r²SCAN+rVV10 in VASP": 207.0, "methods_agree_on_the_sign": "yes"}, "zinc blende": {"r²SCAN+rVV10": 85.7, "r²SCAN": 84.7, "PBEsol": 79.8, "LDA": 82.2, "HSE06": 89.6, "r²SCAN+rVV10 in VASP": 84.3, "methods_agree_on_the_sign": "yes"}}, "lowest_of_these": {"r²SCAN+rVV10": "wurtzite", "r²SCAN": "wurtzite", "PBEsol": "wurtzite", "LDA": "wurtzite", "HSE06": "wurtzite", "r²SCAN+rVV10 in VASP": "wurtzite"}, "changes": {"from": "AlN with Sc on 33.3% of the cation sites, stress-free", "the layered hexagonal (held flat) phase's energy over the wurtzite phase's, in meV per formula unit": {"r²SCAN+rVV10": 60.6, "r²SCAN": 61.3, "PBEsol": 65.1, "LDA": 68.5, "HSE06": 64.5, "methods_agree_on_the_sign": "yes"}, "the rock salt phase's energy over the wurtzite phase's, in meV per formula unit": {"r²SCAN+rVV10": 106.8, "r²SCAN": 110.9, "PBEsol": 124.8, "LDA": 129.9, "HSE06": 126.5, "methods_agree_on_the_sign": "yes"}, "the zinc blende phase's energy over the wurtzite phase's, in meV per formula unit": {"r²SCAN+rVV10": -17.9, "r²SCAN": -17.4, "PBEsol": -19.1, "LDA": -21.0, "HSE06": -17.3, "methods_agree_on_the_sign": "yes"}, "the wurtzite phase's gap, in eV": {"r²SCAN+rVV10": 0.0, "r²SCAN": -0.03, "PBEsol": -0.01, "LDA": 0.08, "HSE06": -0.09, "methods_agree_on_the_sign": "no"}, "the wurtzite phase's last filled and first empty levels, in eV": {"HSE06": [0.26, 0.17]}}, "phases": {"wurtzite": {"search": "PET-MAD relaxed 51 starts, of which 51 kept this phase, and r²SCAN+rVV10 refined 2.", "r²SCAN+rVV10": {"a_A": 3.273, "c_A": 5.078, "c_over_a": 1.551, "mean_u": 0.3909, "least_and_most_buckling_of_a_column_A": [0.38, 0.66], "volume_per_cation_site_A3": 23.56, "by_element": {"Al": {"coordination": 4.0, "bond_A": 1.905, "bader_charge_e": 2.49}, "Ga": {"coordination": 4.0, "bond_A": 1.963, "bader_charge_e": 1.64}, "Sc": {"coordination": 4.0, "bond_A": 2.075, "bader_charge_e": 1.89}, "N": {"coordination": 3.8, "bond_A": 1.961, "bader_charge_e": -2.08}}}, "r²SCAN": {"a_A": 3.277, "c_A": 5.095}, "PBEsol": {"a_A": 3.276, "c_A": 5.072}, "LDA": {"a_A": 3.251, "c_A": 5.018}, "gap_eV": {"r²SCAN+rVV10": 3.7, "r²SCAN": 3.72, "PBEsol": 3.18, "LDA": 3.22, "HSE06": 4.49}}, "layered hexagonal (held flat)": {"r²SCAN+rVV10": {"a_A": 3.437, "c_A": 4.378, "c_over_a": 1.274, "mean_u": 0.5, "least_and_most_buckling_of_a_column_A": [0.0, 0.0], "volume_per_cation_site_A3": 22.4, "by_element": {"Al": {"coordination": 4.4, "bond_A": 1.972, "bader_charge_e": 2.51}, "Ga": {"coordination": 4.4, "bond_A": 2.011, "bader_charge_e": 1.68}, "Sc": {"coordination": 4.8, "bond_A": 2.116, "bader_charge_e": 1.89}, "N": {"coordination": 4.4, "bond_A": 2.024, "bader_charge_e": -2.09}}}, "r²SCAN": {"a_A": 3.442, "c_A": 4.389}, "PBEsol": {"a_A": 3.442, "c_A": 4.366}, "LDA": {"a_A": 3.415, "c_A": 4.323}, "gap_eV": {"r²SCAN+rVV10": 2.06, "r²SCAN": 2.07, "PBEsol": 1.66, "LDA": 1.61, "HSE06": 2.89}, "last_filled_and_first_empty_levels'_shifts_from_the_wurtzite_phase_eV": {"HSE06": [1.17, -0.42]}}, "rock salt": {"search": "PET-MAD relaxed 51 starts, of which 51 kept this phase, and r²SCAN+rVV10 refined 2.", "r²SCAN+rVV10": {"a_A": 4.252, "volume_per_cation_site_A3": 19.22, "by_element": {"Al": {"coordination": 5.9, "bond_A": 2.076, "bader_charge_e": 2.52}, "Sc": {"coordination": 5.9, "bond_A": 2.174, "bader_charge_e": 1.9}, "Ga": {"coordination": 5.8, "bond_A": 2.117, "bader_charge_e": 1.71}, "N": {"coordination": 5.8, "bond_A": 2.115, "bader_charge_e": -2.11}}}, "r²SCAN": {"a_A": 4.259}, "PBEsol": {"a_A": 4.251}, "LDA": {"a_A": 4.215}, "gap_eV": {"r²SCAN+rVV10": 1.97, "r²SCAN": 1.99, "PBEsol": 1.5, "LDA": 1.44, "HSE06": 2.78}, "last_filled_and_first_empty_levels'_shifts_from_the_wurtzite_phase_eV": {"HSE06": [0.91, -0.8]}}, "zinc blende": {"search": "PET-MAD relaxed 51 starts, of which 51 kept this phase, and r²SCAN+rVV10 refined 2.", "r²SCAN+rVV10": {"a_A": 4.562, "volume_per_cation_site_A3": 23.73, "by_element": {"Al": {"coordination": 4.0, "bond_A": 1.91, "bader_charge_e": 2.48}, "Sc": {"coordination": 4.0, "bond_A": 2.073, "bader_charge_e": 1.87}, "Ga": {"coordination": 4.0, "bond_A": 1.963, "bader_charge_e": 1.61}, "N": {"coordination": 3.9, "bond_A": 1.965, "bader_charge_e": -2.06}}}, "r²SCAN": {"a_A": 4.569}, "PBEsol": {"a_A": 4.563}, "LDA": {"a_A": 4.524}, "gap_eV": {"r²SCAN+rVV10": 3.33, "r²SCAN": 3.36, "PBEsol": 2.87, "LDA": 2.87, "HSE06": 4.1}, "last_filled_and_first_empty_levels'_shifts_from_the_wurtzite_phase_eV": {"HSE06": [-0.18, -0.56]}}}, "r²SCAN+rVV10_structure_of_the_wurtzite_phase": {"cell_A": [[9.82, 0.0, 0.0], [0.0, 11.339, 0.0], [0.0, 0.0, 10.156]], "fractional_positions": {"Al": "0.9994 0.0088 0.9989; 0.9973 0.1600 0.2514; 0.9947 0.0067 0.5039; 0.9949 0.1678 0.7522; 0.1584 0.9256 0.2558; 0.9911 0.4953 0.5088; 0.9968 0.6697 0.7461; 0.1597 0.9206 0.7496; 0.3337 0.1669 0.2603; 0.5052 0.4083 0.2587; 0.3401 0.4977 0.0092; 0.5005 0.7481 0.9999; 0.5076 0.9196 0.2567; 0.5114 0.7501 0.5039; 0.5031 0.9118 0.7472; 0.8335 0.2447 0.0023; 0.6689 0.1623 0.2558; 0.8331 0.2488 0.5028; 0.6761 0.5008 0.5033; 0.8400 0.9220 0.7484", "Ga": "0.1651 0.2435 0.0028; 0.1533 0.2526 0.5009; 0.1640 0.4145 0.7547; 0.9950 0.6708 0.2570; 0.5099 0.2493 0.5000; 0.6724 0.9986 0.5043; 0.6748 0.1631 0.7505; 0.8321 0.4124 0.7511; 0.6616 0.4974 0.0020; 0.8367 0.9225 0.2545; 0.8296 0.7510 0.5065; 0.6716 0.6690 0.7522", "Sc": "0.1622 0.4108 0.2400; 0.9978 0.4970 0.9844; 0.1599 0.7556 0.9997; 0.1585 0.7545 0.4929; 0.3328 0.9968 0.0043; 0.5012 0.2530 0.0025; 0.3359 0.9973 0.4856; 0.3290 0.1629 0.7375; 0.5049 0.4183 0.7424; 0.3382 0.6726 0.2413; 0.3319 0.4974 0.4883; 0.3331 0.6700 0.7496; 0.6689 0.9984 0.9947; 0.8320 0.4110 0.2483; 0.8334 0.7556 0.9901; 0.6685 0.6686 0.2467", "N": "0.0017 0.0037 0.1879; 0.1651 0.2304 0.1966; 0.9902 0.1652 0.4397; 0.1459 0.4164 0.4436; 0.9995 0.0068 0.6910; 0.1478 0.2528 0.6933; 0.9956 0.1699 0.9404; 0.1829 0.4111 0.9537; 0.9957 0.5117 0.1865; 0.1574 0.7634 0.2097; 0.9854 0.6548 0.4504; 0.1475 0.9295 0.4396; 0.9981 0.5033 0.7008; 0.1531 0.7584 0.7014; 0.9987 0.6669 0.9289; 0.1539 0.9289 0.9368; 0.3358 0.0002 0.2208; 0.5015 0.2444 0.2106; 0.3311 0.1804 0.4498; 0.5189 0.4151 0.4473; 0.3332 0.9825 0.6944; 0.5121 0.2423 0.6926; 0.3290 0.1666 0.9416; 0.4954 0.4253 0.9447; 0.3472 0.4898 0.2018; 0.5051 0.7679 0.1841; 0.3465 0.6774 0.4495; 0.5179 0.9075 0.4417; 0.3226 0.4969 0.6906; 0.5128 0.7538 0.6892; 0.3391 0.6607 0.9638; 0.4990 0.9022 0.9326; 0.6648 0.0031 0.2017; 0.8339 0.2337 0.1897; 0.6746 0.1649 0.4436; 0.8328 0.4121 0.4552; 0.6697 0.9949 0.6998; 0.8371 0.2468 0.6896; 0.6764 0.1709 0.9412; 0.8200 0.4041 0.9461; 0.6552 0.4915 0.1938; 0.8411 0.7604 0.1944; 0.6673 0.6631 0.4516; 0.8395 0.9184 0.4490; 0.6810 0.5074 0.6888; 0.8375 0.7572 0.7019; 0.6563 0.6624 0.9470; 0.8482 0.9288 0.9328"}}, "run_times": ["one phase's search with PET-MAD, and its r²SCAN+rVV10 relaxations in our DFT code, 6 runs (96 atoms): 91 to 207 s each on 8 vCPUs (AMD EPYC).", "one route's r²SCAN+rVV10 relaxations and elastic bands in our DFT code, with starts and steps from PET-MAD (96 atoms): 695 s on 8 vCPUs (AMD EPYC).", "r²SCAN+rVV10 single points in our DFT code, with a search for lower electronic states and Bader charges (96 atoms): 748 s on 16 vCPUs (Intel Xeon).", "the phases, bands and saddle relaxed again in r²SCAN, in our DFT code, with steps from PET-MAD (96 atoms): 644 s on 8 vCPUs (AMD EPYC).", "r²SCAN single points in our DFT code, with a search for lower electronic states (96 atoms): 216 s on 16 vCPUs (AMD EPYC).", "the phases, bands and saddle relaxed again in PBEsol, in our DFT code, with steps from PET-MAD (96 atoms): 426 s on 8 vCPUs (AMD EPYC).", "PBEsol single points in our DFT code, with a search for lower electronic states (96 atoms): 57 s on 16 vCPUs (AMD EPYC).", "the phases, bands and saddle relaxed again in LDA, in our DFT code, with steps from PET-MAD (96 atoms): 529 s on 8 vCPUs (AMD EPYC).", "LDA single points in our DFT code, with a search for lower electronic states (96 atoms): 72 s on 16 vCPUs (AMD EPYC).", "HSE06 single points in our DFT code, with a search for lower electronic states (96 atoms): 49 s on one H200."]}